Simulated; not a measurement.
{"formula": "K4TlNp3Se8", "space_group": "R-3m", "property": "electric field gradients and quadrupole couplings", "method": {"name": "r²SCAN+rVV10", "program": "dft", "known_error": "In our tests on 74 crystals, none a known magnet or with a U, 83 quadrupole couplings lay typically 10% from the measured ones, but small ones can be far off, and in four salts with nearly degenerate d orbitals Fe's Mössbauer splittings were mostly 1.6 to 3 times too large."}, "notes": ["The gradients are for atoms at rest. Vzz is the tensor's principal value of largest size. A coupling is the size of eQVzz/h, for the isotope's tabulated quadrupole moment Q (Stone, IAEA, INDC(NDS)-0833, 2021). A site's number counts its element's sites in the structure's order.", "Spin–orbit coupling is left out, which can move the gradients at and beside Tl and Np. In our tests it moved some heavy elements' by next to nothing, and Bi's in Bi₂Se₃ by over half.", "We haven't compared a gradient at Tl with measurement, so the known error doesn't cover it.", "The gradients are those of the magnetic state, whose order, uneven filling of the orbitals or slight distortion can give a site a gradient or an asymmetry that the structure's symmetry forbids. Where it makes a site's atoms differ, the largest is given. An NQR line leaves out the hyperfine field of that order, which would split it.", "The remaining notes are on the crystal's structure and ground state.", "A partly filled 5f shell has several states in r²SCAN, and a calculation can end in one that is up to 0.1 eV per atom above the lowest, with another gap and another ranking of the magnetic orders.", "The ground state's moments on neptunium are the spins alone, without the orbital moments that spin–orbit coupling brings. The real moments on neptunium, and their order, may be quite different, or they may vanish.", "r²SCAN+rVV10 can give a metal moments that are too large, or that the real one lacks, and can choose the wrong order."], "caution": "Some of these results are doubtful; see the notes after them.", "values": {"sites": {"K1": {"Vzz_1e21_V_per_m2": -1.71, "asymmetry": 0.0, "Vzz_axis": "along c", "isotope": "39K", "quadrupole_coupling_size_MHz": 2.49, "highest_NQR_line_MHz": 1.25}, "K2": {"Vzz_1e21_V_per_m2": -1.06, "asymmetry": 0.36, "Vzz_axis": "at 42° to its shortest bond (to Se)", "isotope": "39K", "quadrupole_coupling_size_MHz": 1.54, "highest_NQR_line_MHz": 0.788}, "Tl": {"Vzz_1e21_V_per_m2": 2.7, "asymmetry": 0.0}, "Np": {"Vzz_1e21_V_per_m2": null}, "Se1": {"Vzz_1e21_V_per_m2": -1.6, "asymmetry": 0.0}, "Se2": {"Vzz_1e21_V_per_m2": 6.46, "asymmetry": 0.27}}}, "structure": {"cell": {"a": 8.633, "c": 22.458}, "sites": [["K", "3a", 0, 0, 0], ["K", "9e", 0.5, 0, 0], ["Tl", "3b", 0, 0, 0.5], ["Np", "9d", 0.5, 0, 0.5], ["Se", "6c", 0, 0, 0.2368], ["Se", "18h", 0.1583, 0.8417, 0.097]], "relaxed_in": "r²SCAN+rVV10", "starting_structure": "a calculated one from the Alexandria database"}, "ground_state": {"method": "r²SCAN+rVV10", "program": "dft", "energy_above_hull_meV_per_atom": 23, "magnetic_order": "antiferromagnetic", "kind_of_order_is_decided_in_this_method": false}, "notes_on_the_results": {"notes": ["In 10²¹ V/m², Vzz comes out as +16.8 (asymmetry 0.12) at Np. That isn't given as a value, since the f shell may be partly filled, and this calculation can't be relied on for which of its orbitals are filled.", "At Tl, Se1 and Se2, a coarser mesh of k-points may change the gradient by up to a quarter, or by 0.04 × 10²¹ V/m² where it is small.", "The remaining notes are on the crystal's structure and ground state.", "The magnetic order is undecided, since the states that were compared may fill their orbitals differently.", "The ground state's Fermi level lies about 0.4 eV below a gap of about 0.8 eV, with 4 holes between them for every 32 atoms. r²SCAN puts the filled 5f levels of neptunium too high and the empty ones too low, which can close a gap.", "Spin–orbit coupling takes the ground state's density of states at the Fermi level from 0.29 to 0.46 per eV per atom."]}, "run_times": {"this_property": ["r²SCAN+rVV10 single point with electric field gradients, 2 runs (32 atoms, spin-polarised): 4.4 min (108 k-points) and 20 min (64 k-points) on 16 vCPUs (Intel Xeon)."]}}